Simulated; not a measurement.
{"series": "Fluorite oxides with 2 Ce on cation sites, in a cell of 32 formula units, stress-free", "what_changes": "the host", "about": "These values are gathered from the members' own records, and the series may have further members that aren't given here. A pair of members is compared in the methods that have both. The methods disagree on it if two put it in opposite orders, each by more than any stated margin, and it's otherwise too close to tell if one is within that margin. Signs are counted likewise. A percentage is null where the mean size is within the margin. Agreement between methods doesn't show that they're right.", "quantities": [{"quantity": "the monoclinic (P2₁/c) phase's energy over the polar phase's, in meV per formula unit", "methods_and_checks": ["DFT, from structures that the learned potential PET-MAD proposed. Each semilocal functional has its own relaxations, and any other method is a single point on those of r²SCAN+rVV10. The nearest checks against measurements follow, for r²SCAN+rVV10. The tetragonal phase's energy over the monoclinic's at 0 K, against the heats of that change in hot HfO2 and ZrO2: 28% too high on 2 values (mark 30%); the change is 98% off. This missed our marks. Whether the dopants with which one lab found a high remanent polarisation (Y, La, Sr, Ba, Nd, Sm and Er) favour polar over monoclinic HfO2, at 6.25%, more than those with a low one (Al, Ga, In, Mg, Co and Ni): 42 of 42 pairs go the right way. This met our marks. The order within either group wasn't tested. Which way HfO2's phases move with more Y, Sr, Ba, Mg or Ce, against experiment: 5 of 6 go the right way. This met our marks. The wrong one is Mg's."], "members": [{"member": "Hf0.5Zr0.5O2", "r²SCAN+rVV10": -23.9, "r²SCAN": -41.1, "PBEsol": -42.2, "LDA": -28.8, "HSE06": -52.7}, {"member": "HfO2", "r²SCAN+rVV10": -27.7, "r²SCAN": -45.6, "PBEsol": -45.4, "LDA": -32.8, "HSE06": -56.1}, {"member": "ZrO2", "r²SCAN+rVV10": -20.3, "r²SCAN": -36.8, "PBEsol": -39.4, "LDA": -25.1, "HSE06": -49.5}, {"member": "Hf0.25Zr0.75O2", "r²SCAN+rVV10": -22.3, "r²SCAN": -39.1, "PBEsol": -41.1, "LDA": -27.2, "HSE06": -51.3}], "agreement": {"margin": 2.0, "all methods": {"on_each_member's_sign": {"agree": 4, "disagree": 0}, "on_each_pair's_order": {"agree": 4, "disagree": 0, "too_close_to_tell": 2}}, "r²SCAN against r²SCAN+rVV10": {"on_each_member's_sign": {"agree": 4, "disagree": 0}, "on_each_pair's_order": {"agree": 4, "disagree": 0, "too_close_to_tell": 2}, "mean_difference": -17.1, "mean_absolute_difference_as_percent_of_the_mean_size": 72.6, "mean_absolute_difference_in_changes_between_members_as_percent_of_their_mean_size": 19.3}, "PBEsol against r²SCAN+rVV10": {"on_each_member's_sign": {"agree": 4, "disagree": 0}, "on_each_pair's_order": {"agree": 4, "disagree": 0, "too_close_to_tell": 2}, "mean_difference": -18.5, "mean_absolute_difference_as_percent_of_the_mean_size": 78.5, "mean_absolute_difference_in_changes_between_members_as_percent_of_their_mean_size": 19.7}, "LDA against r²SCAN+rVV10": {"on_each_member's_sign": {"agree": 4, "disagree": 0}, "on_each_pair's_order": {"agree": 4, "disagree": 0, "too_close_to_tell": 2}, "mean_difference": -4.92, "mean_absolute_difference_as_percent_of_the_mean_size": 20.9, "mean_absolute_difference_in_changes_between_members_as_percent_of_their_mean_size": 3.8}, "HSE06 against r²SCAN+rVV10": {"on_each_member's_sign": {"agree": 4, "disagree": 0}, "on_each_pair's_order": {"agree": 4, "disagree": 0, "too_close_to_tell": 2}, "mean_difference": -28.9, "mean_absolute_difference_as_percent_of_the_mean_size": 122.5, "mean_absolute_difference_in_changes_between_members_as_percent_of_their_mean_size": 10.9}}}, {"quantity": "the tetragonal (P4₂/nmc) phase's energy over the polar phase's, in meV per formula unit", "methods_and_checks": ["DFT, from structures that the learned potential PET-MAD proposed. Each semilocal functional has its own relaxations, and any other method is a single point on those of r²SCAN+rVV10. The nearest checks against measurements follow, for r²SCAN+rVV10. The tetragonal phase's energy over the monoclinic's at 0 K, against the heats of that change in hot HfO2 and ZrO2: 28% too high on 2 values (mark 30%); the change is 98% off. This missed our marks. Whether the dopants with which one lab found a high remanent polarisation (Y, La, Sr, Ba, Nd, Sm and Er) favour polar over monoclinic HfO2, at 6.25%, more than those with a low one (Al, Ga, In, Mg, Co and Ni): 42 of 42 pairs go the right way. This met our marks. The order within either group wasn't tested. Which way HfO2's phases move with more Y, Sr, Ba, Mg or Ce, against experiment: 5 of 6 go the right way. This met our marks. The wrong one is Mg's."], "members": [{"member": "Hf0.5Zr0.5O2", "r²SCAN+rVV10": 42.0, "r²SCAN": 45.6, "PBEsol": 37.5, "LDA": 23.6, "HSE06": 43.5}, {"member": "HfO2", "r²SCAN+rVV10": 67.2, "r²SCAN": 69.7, "PBEsol": 60.2, "LDA": 50.8, "HSE06": 64.2}, {"member": "ZrO2", "r²SCAN+rVV10": 16.4, "r²SCAN": 21.1, "PBEsol": 14.2, "LDA": -3.9, "HSE06": 22.5}, {"member": "Hf0.25Zr0.75O2", "r²SCAN+rVV10": 27.8, "r²SCAN": 32.0, "PBEsol": 24.6, "LDA": 8.5, "HSE06": 31.9}], "agreement": {"margin": 2.0, "all methods": {"on_each_member's_sign": {"agree": 3, "disagree": 1}, "on_each_pair's_order": {"agree": 6, "disagree": 0}}, "r²SCAN against r²SCAN+rVV10": {"on_each_member's_sign": {"agree": 4, "disagree": 0}, "on_each_pair's_order": {"agree": 6, "disagree": 0}, "mean_difference": 3.75, "mean_absolute_difference_as_percent_of_the_mean_size": 9.8, "mean_absolute_difference_in_changes_between_members_as_percent_of_their_mean_size": 4.3}, "PBEsol against r²SCAN+rVV10": {"on_each_member's_sign": {"agree": 4, "disagree": 0}, "on_each_pair's_order": {"agree": 6, "disagree": 0}, "mean_difference": -4.22, "mean_absolute_difference_as_percent_of_the_mean_size": 11.0, "mean_absolute_difference_in_changes_between_members_as_percent_of_their_mean_size": 9.4}, "LDA against r²SCAN+rVV10": {"on_each_member's_sign": {"agree": 3, "disagree": 1}, "on_each_pair's_order": {"agree": 6, "disagree": 0}, "mean_difference": -18.6, "mean_absolute_difference_as_percent_of_the_mean_size": 48.5, "mean_absolute_difference_in_changes_between_members_as_percent_of_their_mean_size": 7.6}, "HSE06 against r²SCAN+rVV10": {"on_each_member's_sign": {"agree": 4, "disagree": 0}, "on_each_pair's_order": {"agree": 6, "disagree": 0}, "mean_difference": 2.17, "mean_absolute_difference_as_percent_of_the_mean_size": 9.6, "mean_absolute_difference_in_changes_between_members_as_percent_of_their_mean_size": 17.9}}}, {"quantity": "the polar phase's gap, in eV", "methods_and_checks": ["DFT, from structures that the learned potential PET-MAD proposed. Each semilocal functional has its own relaxations, and any other method is a single point on those of r²SCAN+rVV10. The gap counts a defect's level. The nearest checks against measurements follow. The HSE06 gap, against a film of Hf0.5Zr0.5O2: 6% too high on 1 value (mark 10%). This met our marks."], "members": [{"member": "Hf0.5Zr0.5O2", "r²SCAN+rVV10": 2.38, "r²SCAN": 2.34, "PBEsol": 2.1, "LDA": 2.16, "HSE06": 4.0}, {"member": "HfO2", "r²SCAN+rVV10": 2.39, "r²SCAN": 2.34, "PBEsol": 2.1, "LDA": 2.16, "HSE06": 4.02}, {"member": "ZrO2", "r²SCAN+rVV10": 2.38, "r²SCAN": 2.33, "PBEsol": 2.1, "LDA": 2.15, "HSE06": 3.99}, {"member": "Hf0.25Zr0.75O2", "r²SCAN+rVV10": 2.38, "r²SCAN": 2.33, "PBEsol": 2.1, "LDA": 2.16, "HSE06": 4.0}], "agreement": {"margin": 0.03, "all methods": {"on_each_member's_sign": {"agree": 4, "disagree": 0}, "on_each_pair's_order": {"agree": 0, "disagree": 0, "too_close_to_tell": 6}}, "r²SCAN against r²SCAN+rVV10": {"on_each_member's_sign": {"agree": 4, "disagree": 0}, "on_each_pair's_order": {"agree": 0, "disagree": 0, "too_close_to_tell": 6}, "mean_difference": -0.0475, "mean_absolute_difference_as_percent_of_the_mean_size": 2.0, "mean_absolute_difference_in_changes_between_members_as_percent_of_their_mean_size": null}, "PBEsol against r²SCAN+rVV10": {"on_each_member's_sign": {"agree": 4, "disagree": 0}, "on_each_pair's_order": {"agree": 0, "disagree": 0, "too_close_to_tell": 6}, "mean_difference": -0.282, "mean_absolute_difference_as_percent_of_the_mean_size": 11.9, "mean_absolute_difference_in_changes_between_members_as_percent_of_their_mean_size": null}, "LDA against r²SCAN+rVV10": {"on_each_member's_sign": {"agree": 4, "disagree": 0}, "on_each_pair's_order": {"agree": 0, "disagree": 0, "too_close_to_tell": 6}, "mean_difference": -0.225, "mean_absolute_difference_as_percent_of_the_mean_size": 9.4, "mean_absolute_difference_in_changes_between_members_as_percent_of_their_mean_size": null}, "HSE06 against r²SCAN+rVV10": {"on_each_member's_sign": {"agree": 4, "disagree": 0}, "on_each_pair's_order": {"agree": 0, "disagree": 0, "too_close_to_tell": 6}, "mean_difference": 1.62, "mean_absolute_difference_as_percent_of_the_mean_size": 68.0, "mean_absolute_difference_in_changes_between_members_as_percent_of_their_mean_size": null}}}, {"quantity": "the barrier to uniform reversal by the tetragonal structure, in meV per formula unit", "methods_and_checks": ["DFT, from structures that the learned potential PET-MAD proposed. Each semilocal functional has its own relaxations, and any other method is a single point on those of r²SCAN+rVV10. A barrier is its top over the starting state, so it leaves out the larger climb from any lower structure on the way. Barriers have no measured values. The nearest checks against measurements follow, for r²SCAN+rVV10. The steepest slope of a uniform reversal's energy against its polarisation, on the route where it's least, against the coercive fields along c of (111) HfO2 films with Ce, Y or Zr: 7.7 times as large on 5 values (mark 50%). This missed our marks. Films switch by nuclei and moving walls."], "members": [{"member": "Hf0.5Zr0.5O2", "r²SCAN+rVV10": 51.2, "r²SCAN": 50.9, "PBEsol": 47.3, "LDA": 43.8, "HSE06": 48.9}, {"member": "HfO2", "r²SCAN+rVV10": 72.3, "r²SCAN": 72.1, "PBEsol": 65.7, "LDA": 63.3, "HSE06": 67.4}, {"member": "ZrO2", "r²SCAN+rVV10": 33.1, "r²SCAN": 32.5, "PBEsol": 31.5, "LDA": 27.9, "HSE06": 32.2}, {"member": "Hf0.25Zr0.75O2", "r²SCAN+rVV10": 40.6, "r²SCAN": 40.1, "PBEsol": 38.0, "LDA": 34.4, "HSE06": 39.5}], "agreement": {"margin": 2.0, "all methods": {"on_each_member's_sign": {"agree": 4, "disagree": 0}, "on_each_pair's_order": {"agree": 6, "disagree": 0}}, "r²SCAN against r²SCAN+rVV10": {"on_each_member's_sign": {"agree": 4, "disagree": 0}, "on_each_pair's_order": {"agree": 6, "disagree": 0}, "mean_difference": -0.4, "mean_absolute_difference_as_percent_of_the_mean_size": 0.8, "mean_absolute_difference_in_changes_between_members_as_percent_of_their_mean_size": 1.1}, "PBEsol against r²SCAN+rVV10": {"on_each_member's_sign": {"agree": 4, "disagree": 0}, "on_each_pair's_order": {"agree": 6, "disagree": 0}, "mean_difference": -3.68, "mean_absolute_difference_as_percent_of_the_mean_size": 7.5, "mean_absolute_difference_in_changes_between_members_as_percent_of_their_mean_size": 12.7}, "LDA against r²SCAN+rVV10": {"on_each_member's_sign": {"agree": 4, "disagree": 0}, "on_each_pair's_order": {"agree": 6, "disagree": 0}, "mean_difference": -6.95, "mean_absolute_difference_as_percent_of_the_mean_size": 14.1, "mean_absolute_difference_in_changes_between_members_as_percent_of_their_mean_size": 9.8}, "HSE06 against r²SCAN+rVV10": {"on_each_member's_sign": {"agree": 4, "disagree": 0}, "on_each_pair's_order": {"agree": 6, "disagree": 0}, "mean_difference": -2.3, "mean_absolute_difference_as_percent_of_the_mean_size": 4.7, "mean_absolute_difference_in_changes_between_members_as_percent_of_their_mean_size": 10.3}}}, {"quantity": "the barrier to uniform reversal across the cation planes, in meV per formula unit", "methods_and_checks": ["DFT, from structures that the learned potential PET-MAD proposed. Each semilocal functional has its own relaxations, and any other method is a single point on those of r²SCAN+rVV10. A barrier is its top over the starting state, so it leaves out the larger climb from any lower structure on the way. Barriers have no measured values. The nearest checks against measurements follow, for r²SCAN+rVV10. The steepest slope of a uniform reversal's energy against its polarisation, on the route where it's least, against the coercive fields along c of (111) HfO2 films with Ce, Y or Zr: 7.7 times as large on 5 values (mark 50%). This missed our marks. Films switch by nuclei and moving walls."], "members": [{"member": "Hf0.5Zr0.5O2", "r²SCAN+rVV10": 145.6, "r²SCAN": 158.6, "PBEsol": 149.3, "LDA": 145.4, "HSE06": 177.7}, {"member": "HfO2", "r²SCAN+rVV10": 163.9, "r²SCAN": 177.3, "PBEsol": 164.2, "LDA": 159.0, "HSE06": 194.2}, {"member": "ZrO2", "r²SCAN+rVV10": 129.2, "r²SCAN": 142.1, "PBEsol": 134.6, "LDA": 131.5, "HSE06": 162.8}, {"member": "Hf0.25Zr0.75O2", "r²SCAN+rVV10": 136.6, "r²SCAN": 149.5, "PBEsol": 141.3, "LDA": 138.1, "HSE06": 169.7}], "agreement": {"margin": 2.0, "all methods": {"on_each_member's_sign": {"agree": 4, "disagree": 0}, "on_each_pair's_order": {"agree": 6, "disagree": 0}}, "r²SCAN against r²SCAN+rVV10": {"on_each_member's_sign": {"agree": 4, "disagree": 0}, "on_each_pair's_order": {"agree": 6, "disagree": 0}, "mean_difference": 13.1, "mean_absolute_difference_as_percent_of_the_mean_size": 9.1, "mean_absolute_difference_in_changes_between_members_as_percent_of_their_mean_size": 1.4}, "PBEsol against r²SCAN+rVV10": {"on_each_member's_sign": {"agree": 4, "disagree": 0}, "on_each_pair's_order": {"agree": 6, "disagree": 0}, "mean_difference": 3.53, "mean_absolute_difference_as_percent_of_the_mean_size": 2.5, "mean_absolute_difference_in_changes_between_members_as_percent_of_their_mean_size": 14.4}, "LDA against r²SCAN+rVV10": {"on_each_member's_sign": {"agree": 4, "disagree": 0}, "on_each_pair's_order": {"agree": 6, "disagree": 0}, "mean_difference": -0.325, "mean_absolute_difference_as_percent_of_the_mean_size": 1.5, "mean_absolute_difference_in_changes_between_members_as_percent_of_their_mean_size": 20.6}, "HSE06 against r²SCAN+rVV10": {"on_each_member's_sign": {"agree": 4, "disagree": 0}, "on_each_pair's_order": {"agree": 6, "disagree": 0}, "mean_difference": 32.3, "mean_absolute_difference_as_percent_of_the_mean_size": 22.4, "mean_absolute_difference_in_changes_between_members_as_percent_of_their_mean_size": 9.6}}}, {"quantity": "the barrier on the lowest free path found, in meV per formula unit", "methods_and_checks": ["DFT, from structures that the learned potential PET-MAD proposed. Each semilocal functional has its own relaxations, and any other method is a single point on those of r²SCAN+rVV10. A barrier is its top over the starting state, so it leaves out the larger climb from any lower structure on the way. On a free path the rows of atoms needn't reverse in step, so its barrier depends on the cell's size. The main method is r²SCAN+rVV10. The other methods have only the saddle that is highest in the main one. Barriers have no measured values. The nearest checks against measurements follow, for r²SCAN+rVV10. The steepest slope of a uniform reversal's energy against its polarisation, on the route where it's least, against the coercive fields along c of (111) HfO2 films with Ce, Y or Zr: 7.7 times as large on 5 values (mark 50%). This missed our marks. Films switch by nuclei and moving walls."], "members": [{"member": "Hf0.5Zr0.5O2", "note": "Its rows are in step at its top.", "r²SCAN+rVV10": 49.7, "r²SCAN": 49.4, "PBEsol": 45.5, "LDA": 41.5, "HSE06": 47.3}, {"member": "HfO2", "r²SCAN+rVV10": 56.9, "r²SCAN": 61.6, "PBEsol": 56.6, "LDA": 55.7}, {"member": "ZrO2", "r²SCAN+rVV10": 31.3, "r²SCAN": 30.8, "PBEsol": 29.8, "LDA": 25.8, "HSE06": 30.6}, {"member": "Hf0.25Zr0.75O2", "note": "Its rows are in step at its top.", "r²SCAN+rVV10": 38.9, "r²SCAN": 38.6, "PBEsol": 36.3, "LDA": 31.9, "HSE06": 38.3}]}, {"quantity": "the polarisation that reverses by the tetragonal structure, in μC/cm²", "methods_and_checks": ["DFT, from structures that the learned potential PET-MAD proposed. Each semilocal functional has its own relaxations, and any other method is a single point on those of r²SCAN+rVV10. The nearest checks against measurements follow, for r²SCAN+rVV10. The polarisation by the tetragonal route, against spontaneous ones inferred from Y-doped HfO2 films: 12% off on 3 values (mark 20%). This met our marks. That polarisation, against √3 times the remanent one of (111) HfO2 films with Ce, Y or Zr: 2.1 times as large on 5 values (mark 20%); the changes are 46% off; 2 of 2 go the right way. This missed our marks. A remanent value counts only the part of a film that is polar and switches."], "members": [{"member": "Hf0.5Zr0.5O2", "r²SCAN+rVV10": 51.6, "r²SCAN": 49.5, "PBEsol": 51.8, "LDA": 53.8}, {"member": "HfO2", "r²SCAN+rVV10": 51.7, "r²SCAN": 49.7, "PBEsol": 51.8, "LDA": 54.1}, {"member": "ZrO2", "r²SCAN+rVV10": 51.0, "r²SCAN": 48.9, "PBEsol": 51.5, "LDA": 53.2}, {"member": "Hf0.25Zr0.75O2", "r²SCAN+rVV10": 51.3, "r²SCAN": 49.3, "PBEsol": 51.8, "LDA": 53.6}], "agreement": {"margin": 0.3, "all methods": {"on_each_member's_sign": {"agree": 4, "disagree": 0}, "on_each_pair's_order": {"agree": 0, "disagree": 0, "too_close_to_tell": 6}}, "r²SCAN against r²SCAN+rVV10": {"on_each_member's_sign": {"agree": 4, "disagree": 0}, "on_each_pair's_order": {"agree": 3, "disagree": 0, "too_close_to_tell": 3}, "mean_difference": -2.05, "mean_absolute_difference_as_percent_of_the_mean_size": 4.0, "mean_absolute_difference_in_changes_between_members_as_percent_of_their_mean_size": 16.7}, "PBEsol against r²SCAN+rVV10": {"on_each_member's_sign": {"agree": 4, "disagree": 0}, "on_each_pair's_order": {"agree": 0, "disagree": 0, "too_close_to_tell": 6}, "mean_difference": 0.325, "mean_absolute_difference_as_percent_of_the_mean_size": 0.6, "mean_absolute_difference_in_changes_between_members_as_percent_of_their_mean_size": 62.5}, "LDA against r²SCAN+rVV10": {"on_each_member's_sign": {"agree": 4, "disagree": 0}, "on_each_pair's_order": {"agree": 3, "disagree": 0, "too_close_to_tell": 3}, "mean_difference": 2.28, "mean_absolute_difference_as_percent_of_the_mean_size": 4.4, "mean_absolute_difference_in_changes_between_members_as_percent_of_their_mean_size": 29.2}}}, {"quantity": "the polarisation that reverses across the cation planes, in μC/cm²", "methods_and_checks": ["DFT, from structures that the learned potential PET-MAD proposed. Each semilocal functional has its own relaxations, and any other method is a single point on those of r²SCAN+rVV10. The nearest checks against measurements follow, for r²SCAN+rVV10. The polarisation by the tetragonal route, against spontaneous ones inferred from Y-doped HfO2 films: 12% off on 3 values (mark 20%). This met our marks. That polarisation, against √3 times the remanent one of (111) HfO2 films with Ce, Y or Zr: 2.1 times as large on 5 values (mark 20%); the changes are 46% off; 2 of 2 go the right way. This missed our marks. A remanent value counts only the part of a film that is polar and switches."], "members": [{"member": "Hf0.5Zr0.5O2", "r²SCAN+rVV10": 68.4, "r²SCAN": 69.9, "PBEsol": 68.6, "LDA": 68.5}, {"member": "HfO2", "r²SCAN+rVV10": 69.2, "r²SCAN": 70.6, "PBEsol": 69.3, "LDA": 69.0}, {"member": "ZrO2", "r²SCAN+rVV10": 68.2, "r²SCAN": 69.7, "PBEsol": 68.2, "LDA": 68.3}, {"member": "Hf0.25Zr0.75O2", "r²SCAN+rVV10": 68.2, "r²SCAN": 69.6, "PBEsol": 68.3, "LDA": 68.3}], "agreement": {"margin": 0.3, "all methods": {"on_each_member's_sign": {"agree": 4, "disagree": 0}, "on_each_pair's_order": {"agree": 3, "disagree": 0, "too_close_to_tell": 3}}, "r²SCAN against r²SCAN+rVV10": {"on_each_member's_sign": {"agree": 4, "disagree": 0}, "on_each_pair's_order": {"agree": 3, "disagree": 0, "too_close_to_tell": 3}, "mean_difference": 1.45, "mean_absolute_difference_as_percent_of_the_mean_size": 2.1, "mean_absolute_difference_in_changes_between_members_as_percent_of_their_mean_size": 12.5}, "PBEsol against r²SCAN+rVV10": {"on_each_member's_sign": {"agree": 4, "disagree": 0}, "on_each_pair's_order": {"agree": 3, "disagree": 0, "too_close_to_tell": 3}, "mean_difference": 0.1, "mean_absolute_difference_as_percent_of_the_mean_size": 0.1, "mean_absolute_difference_in_changes_between_members_as_percent_of_their_mean_size": 18.7}, "LDA against r²SCAN+rVV10": {"on_each_member's_sign": {"agree": 4, "disagree": 0}, "on_each_pair's_order": {"agree": 3, "disagree": 0, "too_close_to_tell": 3}, "mean_difference": 0.025, "mean_absolute_difference_as_percent_of_the_mean_size": 0.2, "mean_absolute_difference_in_changes_between_members_as_percent_of_their_mean_size": 28.1}}}]}